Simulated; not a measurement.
{"formula": "ZnTe", "space_group": "P6_3mc", "property": "point defect", "of": {"defect": "N on Te's site"}, "method": {"name": "HSE06 supercell at one k-point, with the atoms held where r²SCAN+rVV10 left them after a search in PBEsol, and corrected for its size", "program": "VASP 6.6.1, with our DFT code for the band gap and the permittivities, and pydefect 0.10.1 for the correction", "known_error": "Only two deep acceptors' levels were checked, which were 0.06 and 0.13 eV deeper than measured."}, "notes": ["Charges from +1 to −1 were calculated, in a supercell of 48 atoms whose images lie 11.1 Å apart. There, at one mean-value k-point, away from Γ, VASP relaxed ten defect structures with PBEsol, and then, with r²SCAN+rVV10, the best at each charge that the defect held. A relaxation stops, often at its first step in the second functional, once it is predicted to gain under 4 meV more in the first or 8 meV in the second, and that gain is counted. One that runs out of steps may have up to 50 meV left. The size correction (after Kumagai and Oba) uses a static permittivity of 9.8 to 10.3 by axis.", "Only the nearest neighbours are listed, so longer bonds may be left out.", "A shallow level's depth isn't the hybrid's own, since the model takes its mass and permittivity from the study in r²SCAN.", "The remaining notes are on the crystal's structure and ground state.", "A real form can lie above another if it is made at high pressure or temperature. DFT can also misrank two forms, as r²SCAN puts rutile above anatase, and hcp Co above bcc.", "The gap in r²SCAN+rVV10 is typically 20 to 30% too narrow, by our tests.", "With spin–orbit coupling a gap in r²SCAN+rVV10 is usually too narrow, so it needn't be nearer the real one than the gap without."], "caution": "Some of these results are doubtful; see the notes after them.", "structure": {"cell": {"a": 4.288, "c": 7.065}, "sites": [["Zn", "2b", "1/3", "2/3", 0], ["Te", "2b", "1/3", "2/3", 0.3732]], "relaxed_in": "r²SCAN+rVV10", "starting_structure": "a measured one from the Crystallography Open Database"}, "values": {"host_band_gap_eV": 2.34, "stable_charges": [0, -1], "transition_levels": [{"charges": "0/-1", "above_valence_band_eV": 0.09, "below_conduction_band_eV": 2.26, "kind": "shallow acceptor"}]}, "ground_state": {"method": "r²SCAN+rVV10", "program": "our DFT code", "energy_above_hull_meV_per_atom": 6, "magnetic_order": "none"}, "notes_on_the_results": {"notes": ["VASP then ran HSE06 on two of the defect's structures and on the perfect cell, with the atoms held. Those are the states that were stable in r²SCAN or might become so, and the hybrid hasn't tested any other charge. The valence-band top is the perfect cell's highest level, moved by r²SCAN's step from its k-point to the true top, and the gap of 2.3 eV is HSE06's by our DFT code. These values leave out spin–orbit coupling, which narrows the ground state's gap by 0.28 eV.", "As the Fermi level rises through the gap, the defect's charge goes from 0 to −1. (0/−1) is shallow: no deeper state of its hole was found, and a hydrogen-like model with a calculated band mass of 0.64 free-electron masses binds it by roughly 0.087 eV. No positive state was found to be stable in the gap.", "Counting from the valence-band top, the study from r²SCAN+rVV10's energies, in the same gap, has (0/−1) shallow, about 0.087 eV from the valence-band top by a hydrogen-like model.", "At a charge of −1, it has 4 Zn at 1.98 Å, where Te had 4 Zn at 2.63 Å.", "In HSE06 some of the charge is in a band at a charge of 0, so that state is left out.", "These further numbers aren't settled. A state at a charge of 0 isn't counted, since some of the charge is in a band. If it is counted, then by HSE06's own states, at 0 and −1, (0/−1) lies 0.01 eV above the valence-band top. The energy of so spread a hole depends on the cell. At its one k-point, the perfect crystal's highest filled level lies 0.26 eV below the valence-band top, and the hole gains up to 0.10 eV by exchange with itself.", "The remaining notes are on the crystal's structure and ground state.", "The crystal lies 6 meV per atom above another structure of this formula, a measured one (COD 1540181) in space group F-43m."]}, "run_times": {"this_property": ["Our DFT code, r²SCAN single point, 2 runs (4 atoms): 5 s (108 k-points) and 8 s (486 k-points) on 4 vCPUs (AMD EPYC).", "Our DFT code, r²SCAN single point with band energies, 3 runs (4 atoms): from 5 s (108 k-points, bands at 3 k-points) to 9 s (108 k-points, bands at 64 k-points) on 4 vCPUs (AMD EPYC), summing to 21 s.", "Our DFT code, HSE06 single point with band energies (4 atoms, 108 k-points, bands at 2 k-points): 36 s on 16 vCPUs (AMD EPYC).", "Our DFT code, r²SCAN DFPT Γ-point phonons, permittivity and Born charges with their ground state (4 atoms, 196 k-points, 600-point k-mesh for the density and further k-points of its own for the field's response): 79 s on 4 vCPUs (AMD EPYC).", "pydefect, finite-size charge corrections, 10 runs: 2 to 3 s each on 4 vCPUs (AMD EPYC), summing to 23 s.", "Its runs, timed or not, include those on the perfect crystal, and the semilocal search for the defect's structures."]}}